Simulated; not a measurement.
{"formula": "KC3O4N3", "space_group": "C2/m", "property": "point defect", "of": {"defect": "F on O's site", "site": ["O", "8j", 0.1917, 0.2518, 0.6901]}, "method": {"name": "r²SCAN supercell at one k-point, searched from several starting structures in PBEsol, corrected for its size, and set against HSE06's band edges", "program": "VASP 6.6.1, with our DFT code for the band edges and the permittivity, and pydefect 0.10.1 for the correction"}, "notes": ["Charges from +1 to −1 were calculated, in a supercell of 66 atoms whose images lie 9.7 Å apart. There, at one mean-value k-point, away from Γ, VASP relaxed eleven defect structures with PBEsol, and then, with r²SCAN, the best at each charge that the defect held. A relaxation stops, often at its first step in the second functional, once it is predicted to gain under 4 meV more in the first or 8 meV in the second, and that gain is counted. One that runs out of steps may have up to 50 meV left. The size correction (after Kumagai and Oba) uses a static permittivity of 4.1 to 9.9 by axis. Of two sites it is on the one that is lowest at a charge of +1, by 0.13 eV in PBEsol. Its other charges were started only there, and on another site its levels may differ.", "Only the nearest neighbours are listed, so longer bonds may be left out.", "The remaining notes are on the crystal's structure and ground state.", "The gap in r²SCAN is typically 20 to 30% too narrow, by our tests."], "caution": "Some of these results are doubtful; see the notes after them.", "structure": {"cell": {"a": 11.751, "b": 9.658, "c": 5.267, "beta": 112.05}, "sites": [["K", "4i", 0.1654, 0, 0.3703], ["C", "4g", 0, 0.4262, 0], ["C", "8j", 0.081, 0.3893, 0.8661], ["O", "8j", 0.0534, 0.1553, 0.8117], ["O", "8j", 0.1917, 0.2518, 0.6901], ["N", "4i", 0.3708, 0, 0.2082], ["N", "8j", 0.1105, 0.2586, 0.7871]], "relaxed_in": "r²SCAN", "starting_structure": "a measured one from the Crystallography Open Database"}, "values": {"host_band_gap_eV": 1.61, "stable_charges": [1, 0, -1], "further_charges_may_be_stable": true, "transition_levels": [{"charges": "+1/0", "above_valence_band_eV": null, "below_conduction_band_eV": null}, {"charges": "0/-1", "above_valence_band_eV": null, "below_conduction_band_eV": null}], "formation_energy_with_fermi_level_at_valence_band_top_eV": {"+1": 0.68, "0": null, "-1": 2.31}, "formation_energy_with_fermi_level_in_mid_gap_eV": null, "growth_for_these_energies": {"chemical_potentials_from_elements_at_0_K_eV": {"F": -3.02, "O": -2.05}, "in_equilibrium_with": ["the phases into which the crystal would decompose, in its place", "elemental C", "solid CO₂ from the Materials Project", "solid K₂C₂O₅ from our own calculations", "solid KF from the Materials Project"]}, "unpaired_electrons": {"+1": 0, "0": 1, "-1": 0}}, "ground_state": {"method": "r²SCAN", "program": "our DFT code", "energy_above_hull_meV_per_atom": 700, "magnetic_order": "none"}, "notes_on_the_results": {"notes": ["Aligned by the mean electrostatic potential, HSE06's valence-band top lies 0.18 eV below r²SCAN's, and its conduction-band bottom 0.31 eV above r²SCAN's, whose gap is 1.12 eV with the supercell's settings. Unless it is said below, a deep level stays put while those edges move, so its depth changes by that edge's shift.", "It isn't clear whether one of its orbitals shifts with a band edge from r²SCAN to HSE06, which leaves its donor level (between 0.90 and 1.21 eV below the conduction-band bottom), its acceptor level (between 0.92 and 1.23 eV above the valence-band top) and its formation energy unsettled.", "At a charge of +1, it has 1 N at 1.49 Å, where O had 1 N at 1.24 Å. At a charge of 0, with one unpaired electron and 56% of the atoms' spin on two N and one O, it has 1 N at 1.51 Å, where O had 1 N at 1.24 Å. At a charge of −1, it has 2 N at 2.22 to 2.42 Å, 1 C at 2.58 Å, 2 K at 2.59 to 2.62 Å and 1 O at 2.71 Å, where O had 1 N at 1.24 Å and 1 O at 2.82 Å, and lies 0.8 Å off the site.", "By these energies the crystal can't form from N₂ and O₂ at 1000 K and 1 bar (−1.03 eV for N and −1.10 eV for O), so, of the growths that its competing phases allow, the one that needs the least of those gases is taken, whether or not it is the best. These energies put the crystal 696 meV per atom above its competing phases of other formulas, so it is taken as level with them, which narrows the chemical potentials' range or fixes them.", "At a charge of +1 the defect can capture an electron from the conduction-band bottom, which frees 1.21 eV. Its luminescence isn't settled, since its level (+1/0) turns on whether one of its orbitals moves with a band edge, which is in doubt, so these numbers are only for information. The atoms then move, by 2.2 amu^½ Å in mass-weighted distance, and give 0.48 eV to phonons, so the emission peaks at 0.74 eV. Of that relaxation, 0.23 eV is the correction for the cell's size, mostly for the ions' polarisation beyond it. The motion and its forces are only those within the cell. By the forces that set off that motion, the phonons' mean energy is 110 meV, and so the Huang–Rhys factor is 4.3. That makes the band 0.54 eV wide at half its height in the cold, and 0.55 eV at 300 K. The two states' parabolas cross 0.29 eV up, which is the classical barrier to capture without light. Any error in HSE06's gap passes into these energies.", "These numbers aren't settled, and are only for information. With the Fermi level at the valence-band top, the formation energy came out at 1.08 eV at a charge of 0. Counted from the valence-band top, the runs put the level (+1/0) at 0.40 eV and the level (0/−1) at 1.23 eV. In mid-gap the formation energy came out at 1.08 eV.", "No growth is in equilibrium with so unstable a crystal. Its own atoms' chemical potentials are on average 0.70 eV higher than those that are used, and one element's may be many times that, which would shift the formation energies, but not the levels."], "on_the_method": {"known_error": "Twenty donors' levels were 0.15 eV from measured ones on average, but the seven deeper than 0.1 eV were 0.4 off and the worst 1.4; formation energies were 0.5 eV off for Schottky and Frenkel pairs, nearly all in halides, and a like calculation of neutral oxygen vacancies was 0.8 eV off."}}, "run_times": {"this_property": ["Our DFT code, r²SCAN single point (22 atoms, 36 k-points): 13 s on 4 vCPUs (Intel Xeon).", "Our DFT code, HSE06 single point with band energies (22 atoms, 75 k-points, bands at 4 k-points): 3.3 min on 16 vCPUs (AMD EPYC).", "Our DFT code, r²SCAN single point with band energies (22 atoms, 75 k-points, bands at 4 k-points): 16 s on 4 vCPUs (Intel Xeon).", "Our DFT code, r²SCAN DFPT Γ-point phonons, permittivity and Born charges with their ground state (22 atoms, 90 k-points, further k-points of its own for the field's response): 1.7 min on 16 vCPUs (AMD EPYC).", "pydefect, finite-size charge corrections, 11 runs: 2 to 3 s each on 4 vCPUs, summing to 27 s.", "Its runs, timed or not, include those on the perfect crystal, and any on an element, but not those behind its hull of competing phases."]}}